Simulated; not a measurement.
{"formula": "Cs2Ag2USe4", "space_group": "C2/m", "property": "relaxed structure and formation energy", "method": {"name": "r²SCAN+rVV10", "program": "dft", "known_error": "On compounds of Pa to Cm in our tests, with or without rVV10, it missed over 50 measured formation enthalpies by 0.07 to 0.08 eV per atom and 147 volumes by 2.2% on average. Its competing phases and elements may have used any of our builds. Put on one zero, their energies agreed within 0.13 meV per atom in nine of ten, but about one magnetic run in fifty ended in another state."}, "notes": ["A learned potential took the relaxation's first steps, and DFT finished it. No distortion of lower symmetry was looked for, except any that an order of spins or orbitals brings, so the crystal may be unstable against one.", "The hull is built from a list of measured and predicted phases of these elements, in the same method. Most of those were relaxed by a learned potential and then loosely by DFT, which in a few left the potential's cell as it was.", "In our tests the cohesive energies of 22 transition metals missed by 0.4 eV per atom on average, and a compound carries its elements' errors in proportion.", "In our tests the cohesive energies of Th to Cm missed by up to 1 eV per atom.", "A label such as Se1 counts that element's sites, in the structure's order.", "The formation energy is relative to bcc Cs, fcc Ag, α-U and trigonal Se.", "Our list of phases has no other structure of this formula, so none was compared.", "A partly filled 5f shell has several states in r²SCAN, and a calculation can end in one that is up to 0.1 eV per atom above the lowest, with another gap and another ranking of the magnetic orders.", "The moments on uranium are the spins alone, without the orbital moment, which opposes the spin and is usually as large or larger. The real moments on uranium, and their order, may be quite different, or they may vanish.", "Uranium has no stable isotope, so this crystal is radioactive.", "Its gap is called direct or indirect in the zone of the magnetic cell, which is twice as large as the crystal's primitive cell and folds its bands. r²SCAN puts the filled 5f levels of uranium too high and the empty ones too low, so the real gap may be much wider than r²SCAN's.", "r²SCAN+rVV10 can choose the wrong magnetic order, or give one to a crystal that really has none."], "structure": {"cell": {"a": 15.557, "b": 4.296, "c": 8.415, "beta": 108.69}, "sites": [["Cs", "4i", 0.1355, 0, 0.5682], ["Ag", "4i", 0.3185, 0, 0.0188], ["U", "2a", 0, 0, 0], ["Se", "4i", 0.1889, 0, 0.1788], ["Se", "4i", 0.4873, 0, 0.2239]], "relaxed_in": "r²SCAN+rVV10", "before_relaxation": {"source": "a calculated one from the Alexandria database", "space_group": "C2/m", "cell": {"a": 15.763, "b": 4.339, "c": 8.537, "beta": 108.48}, "sites": [["Cs", "4i", 0.1363, 0, 0.5712], ["Ag", "4i", 0.3196, 0, 0.0179], ["U", "2a", 0, 0, 0], ["Se", "4i", 0.1876, 0, 0.1771], ["Se", "4i", 0.4883, 0, 0.2196]]}}, "values": {"formation_energy_eV_per_atom": -1.18, "energy_above_hull_meV_per_atom": 0, "cohesive_energy_eV_per_atom": 3.93, "band_gap_eV": 0.68, "gap_is_direct": false, "least_direct_gap_eV": 0.79, "density_g_per_cm3": 6.46, "volume_Å3_per_atom": 29.59, "magnetic_order": "antiferromagnetic", "kind_of_order_is_decided_in_this_method": true, "net_moment_μB_per_formula_unit": 0.0, "dimensions_of_bonding": 3, "is_polar": false, "nearest_neighbours_Å": {"Ag–Se": 2.64, "U–Se": 2.84, "Cs–Se": 3.59}, "neighbours": {"Cs": "7 Se at 3.59 to 3.75 Å", "Ag": "4 Se (1 at 2.64, 2 at 2.70 and 1 at 2.76 Å) and 2 Ag at 2.97 Å [AgSe₄ tetrahedron, angles 104 to 114°]", "U": "6 Se (2 at 2.84 and 4 at 2.91 Å) [USe₆ octahedron, angles 85 to 95°]", "Se1": "3 Ag (2 at 2.70 and 1 at 2.76 Å), 1 U at 2.84 Å and 3 Cs (2 at 3.59 and 1 at 3.63 Å)", "Se2": "1 Ag at 2.64 Å, 2 U at 2.91 Å and 4 Cs (2 at 3.67 and 2 at 3.75 Å)"}, "shortest_distances_of_other_pairs_Å": {"Ag–U": 3.59, "Cs–Ag": 3.94, "Cs–Cs": 4.0}, "lowest_mixture_of_other_formulas": [{"formula": "CsAgUSe3", "space_group": "Cmcm", "share_of_atoms": 0.5, "formation_energy_eV_per_atom": -1.307, "structure_is_from": "the Materials Project"}, {"formula": "Cs2Ag4Se3", "space_group": "C2/m", "share_of_atoms": 0.25, "formation_energy_eV_per_atom": -0.629, "structure_is_by_analogy": true}, {"formula": "Cs3USe4", "space_group": "P2/c", "share_of_atoms": 0.222, "formation_energy_eV_per_atom": -1.49, "structure_is_by_analogy": true}, {"formula": "Ag", "share_of_atoms": 0.028}], "energy_above_that_mixture_meV_per_atom": -38}, "notes_on_the_results": {"notes": ["Through its 4 Se, Ag shares edges with 2 Ag and 2 U, and corners with 2 Ag (Ag–Se–Ag 106°) and 1 U. Through its 6 Se, U shares edges with 4 Ag and 2 U, and corners with 2 Ag. That count leaves out Cs.", "The relaxed crystal is itself among the listed phases, one from Alexandria.", "Its bands and formation energy have no values with spin–orbit coupling, since the further runs for that didn't find the crystal's gap again, even without the coupling. In r²SCAN+rVV10 their gaps are 0.43 eV with it and none without it, on their own k-mesh."]}, "run_times": {"relaxation_and_ground_state": ["The learned potential PET-OMat, first guess at the structure, which DFT may not use (9 atoms): 10 s on 4 vCPUs (AMD EPYC).", "r²SCAN+rVV10 single point, 2 runs (9 atoms): 15 s (60 k-points, light settings) and 19 s (36 k-points, spin-polarised) on 4 vCPUs (Intel Xeon).", "r²SCAN+rVV10 single point, 7 runs (spin-polarised): from 26 s (18 atoms, 36 k-points, light settings) to 6.8 min (36 atoms, 45 k-points) on 16 vCPUs (Intel Xeon), summing to 12 min.", "r²SCAN+rVV10 relaxation (9 atoms, 144 k-points, spin-polarised, 6 steps): 1.9 min on 16 vCPUs (AMD EPYC).", "r²SCAN+rVV10 relaxation (36 atoms, 3×3×3 k-mesh, spin-polarised, 4 steps): 86 min on 32 vCPUs (Intel Xeon).", "r²SCAN+rVV10 single point, 7 runs (spin-polarised): from 18 s (9 atoms, 128 k-points, light settings) to 11 min (18 atoms, 225 k-points) on 16 vCPUs, summing to 29 min.", "r²SCAN+rVV10 single point, 5 runs (9 atoms, spin-polarised, light settings): from 57 s (72 k-points) to 3.7 min (60 k-points) on 4 vCPUs (Intel Xeon), summing to 9.9 min.", "r²SCAN+rVV10 single point, 2 runs (36 atoms, 45 k-points, spin-polarised): 35 to 56 min each on 32 vCPUs (Intel Xeon).", "r²SCAN+rVV10 relaxation, with its SCF unconverged (36 atoms, 3×3×3 k-mesh, spin-polarised, 2 steps): 48 min on 16 vCPUs (Intel Xeon).", "r²SCAN+rVV10 single point with band energies, 3 runs (18 atoms, 225 k-points, spin-polarised): from 8.1 min (bands at 45 k-points) to 15 min (bands at 97 k-points) on 16 vCPUs, summing to 35 min.", "r²SCAN+rVV10 single point with band energies (18 atoms, 36 k-points, bands at 12 k-points, spin-polarised): 40 s on 16 vCPUs (Intel Xeon).", "r²SCAN+rVV10+SOC single point with band energies (18 atoms, 36 k-points, bands at 12 k-points): 2.0 min on 16 vCPUs (Intel Xeon).", "Together these used 130 vCPU-hours."]}}